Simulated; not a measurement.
{"material": "amorphous Al₀.₉Ti₀.₁O₁.₁₃N₀.₂₈ on GaN", "family": "amorphous insulators on GaN and silicon carbide", "design": {"channel": "GaN", "host": "Al", "guest": "Ti", "share": 0.1, "nitrogen": 0.2}, "what": "one periodic stack of amorphous Al₀.₉Ti₀.₁O₁.₁₃N₀.₂₈ and GaN(0001), with two interfaces", "formula": "Al49Ga120Ti5H18N137O67", "method": "Quenched from the melt with the learned potential PET-MAD, and partly relaxed in r²SCAN with the channel's inner planes held. The barriers use this stack's line-up, HSE06 edges for the channel, and dielectric-dependent PBE0 edges for the vibrating glass. The channel is two mirrored halves, whose backs are capped with hydrogen and face each other across a gap.", "check_against_measurements": {"summary": "Barriers for holes were compared with 18 photoemission values from three groups, mostly of simple oxides on GaN. A change of insulator within one group's values was 0.63 eV off, against 1.03 eV for predicting no change, but among the metal oxides alone it was hardly better than predicting no change. Barriers for electrons failed the same check (1.6 eV off, no better than no change), and oxynitrides, the interface's own dipole and the other properties are unchecked.", "properties": {"barrier for holes": {"bar": "missed, with an error in a change of 0.63 eV, where 0.5 was allowed and predicting no change gives 1.03", "least_change_taken_as_resolved": "0.65 eV"}}, "failed": {"barrier for electrons": "an error in a change of 1.63 eV, against a bar of 0.50 and 1.60 for predicting no change"}}, "known_limit": "Against 12 measured cases on GaN and SiC, ten of this method's conduction edges were within about 0.8 eV, as often high as low. MgO's was about 3 eV too low, and that of an oxide of Al and Ti 1.5 eV too high. So a change in the barrier for electrons between insulators was no better than predicting none.", "caveats": ["By our own rule, a cell is partly crystallised if its cations' strongest Bragg peak is over half a perfect crystal's. Glassy ones have 0.15 to 0.4 of it, and some lie between.", "The hybrid's gaps of these glasses can miss those of real films by about 2 eV either way. Silica's is 9.9 eV against a measured 8.9 (Afanas'ev and Stesmans, 2000), and MgO's barriers on GaN are 2.3 eV for holes and 0.1 for electrons, against a measured 1.2 and 2.8 (Supardan and colleagues, 2019)."], "why_null": "On GaN, this method put the conduction edge about 3 eV too low for MgO, and 1.5 eV too high for an oxide of Al and Ti, so it gives no barrier for electrons for insulators like those.", "against_photoemission": "This very pair wasn't compared. In the check's Al₂O₃ on GaN, the insulator's conduction edge over the channel's valence edge is 0.13 eV above the median of 3 series of measurements (whose values span 0.8 eV), and the barrier for holes is within 0.1 eV of the median of 2 series of measurements (whose values span 0.8 eV). Nitrogen moves the valence edge, and this design may miss by another amount.", "quench_ps": 14.1, "partly_crystallised": false, "strongest_bragg_peak_of_the_cations": 0.223, "barriers_ev": {"electrons": null, "holes": 0.739}, "r2scan_gap_at_one_k_point_ev": 1.394, "largest_force_left_ev_angstrom": 0.093, "structure_from_learned_potential": {"lattice_angstrom": [[9.567, 5.524, 0.0], [-9.567, 5.524, 0.0], [0.0, 0.0, 45.928]], "sites_fractional": [["Ga", 0.9981, 0.4977, 0.6095], ["Ga", 0.1634, 0.8317, 0.6085], ["Ga", 0.9991, 0.0012, 0.6094], ["Ga", 0.1657, 0.3322, 0.6104], ["Ga", 0.3291, 0.6658, 0.6154], ["Ga", 0.3293, 0.1642, 0.6122], ["Ga", 0.4959, 0.4978, 0.6112], ["Ga", 0.6637, 0.8322, 0.6117], ["Ga", 0.4949, 0.9992, 0.608], ["Ga", 0.6613, 0.3299, 0.6098], ["Ga", 0.8317, 0.6676, 0.6109], ["Ga", 0.8306, 0.1632, 0.6113], ["N", 0.1646, 0.6651, 0.5973], ["N", 0.3288, 0.9998, 0.5958], ["N", 0.1659, 0.1658, 0.5964], ["N", 0.3311, 0.501, 0.5971], ["N", 0.4968, 0.8311, 0.5981], ["N", 0.4947, 0.3301, 0.5966], ["N", 0.6641, 0.6664, 0.5974], ["N", 0.8302, 0.9973, 0.5971], ["N", 0.6658, 0.165, 0.5961], ["N", 0.8306, 0.4999, 0.5969], ["N", 0.9962, 0.8326, 0.5963], ["N", 0.9969, 0.3302, 0.5967], ["Ga", 0.1675, 0.6662, 0.5546], ["Ga", 0.3327, 0.0009, 0.5537], ["Ga", 0.1674, 0.167, 0.5542], ["Ga", 0.3333, 0.5007, 0.555], ["Ga", 0.499, 0.8317, 0.555], ["Ga", 0.4988, 0.3329, 0.5544], ["Ga", 0.6661, 0.6664, 0.5547], ["Ga", 0.8326, 0.9995, 0.5544], ["Ga", 0.6672, 0.1669, 0.5539], ["Ga", 0.8331, 0.5002, 0.5543], ["Ga", 0.9992, 0.8331, 0.5539], ["Ga", 0.9998, 0.3327, 0.5543], ["N", 0.0, 0.5, 0.5404], ["N", 0.1667, 0.8333, 0.5404], ["N", 0.0, 0.0, 0.5404], ["N", 0.1667, 0.3333, 0.5404], ["N", 0.3333, 0.6667, 0.5404], ["N", 0.3333, 0.1667, 0.5404], ["N", 0.5, 0.5, 0.5404], ["N", 0.6667, 0.8333, 0.5404], ["N", 0.5, 0.0, 0.5404], ["N", 0.6667, 0.3333, 0.5404], ["N", 0.8333, 0.6667, 0.5404], ["N", 0.8333, 0.1667, 0.5404], ["Ga", 0.0, 0.5, 0.4978], ["Ga", 0.1667, 0.8333, 0.4978], ["Ga", 0.0, 0.0, 0.4978], ["Ga", 0.1667, 0.3333, 0.4978], ["Ga", 0.3333, 0.6667, 0.4978], ["Ga", 0.3333, 0.1667, 0.4978], ["Ga", 0.5, 0.5, 0.4978], ["Ga", 0.6667, 0.8333, 0.4978], ["Ga", 0.5, 0.0, 0.4978], ["Ga", 0.6667, 0.3333, 0.4978], ["Ga", 0.8333, 0.6667, 0.4978], ["Ga", 0.8333, 0.1667, 0.4978], ["N", 0.1667, 0.6667, 0.4839], ["N", 0.3333, 1.0, 0.4839], ["N", 0.1667, 0.1667, 0.4839], ["N", 0.3333, 0.5, 0.4839], ["N", 0.5, 0.8333, 0.4839], ["N", 0.5, 0.3333, 0.4839], ["N", 0.6667, 0.6667, 0.4839], ["N", 0.8333, 1.0, 0.4839], ["N", 0.6667, 0.1667, 0.4839], ["N", 0.8333, 0.5, 0.4839], ["N", 0.0, 0.8333, 0.4839], ["N", 1.0, 0.3333, 0.4839], ["Ga", 0.1667, 0.6667, 0.4413], ["Ga", 0.3333, 1.0, 0.4413], ["Ga", 0.1667, 0.1667, 0.4413], ["Ga", 0.3333, 0.5, 0.4413], ["Ga", 0.5, 0.8333, 0.4413], ["Ga", 0.5, 0.3333, 0.4413], ["Ga", 0.6667, 0.6667, 0.4413], ["Ga", 0.8333, 1.0, 0.4413], ["Ga", 0.6667, 0.1667, 0.4413], ["Ga", 0.8333, 0.5, 0.4413], ["Ga", 0.0, 0.8333, 0.4413], ["Ga", 1.0, 0.3333, 0.4413], ["N", 0.0, 0.5, 0.4273], ["N", 0.1667, 0.8333, 0.4273], ["N", 0.0, 0.0, 0.4273], ["N", 0.1667, 0.3333, 0.4273], ["N", 0.3333, 0.6667, 0.4273], ["N", 0.3333, 0.1667, 0.4273], ["N", 0.5, 0.5, 0.4273], ["N", 0.6667, 0.8333, 0.4273], ["N", 0.5, 0.0, 0.4273], ["N", 0.6667, 0.3333, 0.4273], ["N", 0.8333, 0.6667, 0.4273], ["N", 0.8333, 0.1667, 0.4273], ["Ga", 0.0, 0.5, 0.3847], ["Ga", 0.1667, 0.8333, 0.3847], ["Ga", 0.0, 0.0, 0.3847], ["Ga", 0.1667, 0.3333, 0.3847], ["Ga", 0.3333, 0.6667, 0.3847], ["Ga", 0.3333, 0.1667, 0.3847], ["Ga", 0.5, 0.5, 0.3847], ["Ga", 0.6667, 0.8333, 0.3847], ["Ga", 0.5, 0.0, 0.3847], ["Ga", 0.6667, 0.3333, 0.3847], ["Ga", 0.8333, 0.6667, 0.3847], ["Ga", 0.8333, 0.1667, 0.3847], ["N", 0.1667, 0.6667, 0.3708], ["N", 0.3333, 1.0, 0.3708], ["N", 0.1667, 0.1667, 0.3708], ["N", 0.3333, 0.5, 0.3708], ["N", 0.5, 0.8333, 0.3708], ["N", 0.5, 0.3333, 0.3708], ["N", 0.6667, 0.6667, 0.3708], ["N", 0.8333, 1.0, 0.3708], ["N", 0.6667, 0.1667, 0.3708], ["N", 0.8333, 0.5, 0.3708], ["N", 0.0, 0.8333, 0.3708], ["N", 1.0, 0.3333, 0.3708], ["H", 0.3333, 1.0, 0.3486], ["H", 0.1667, 0.1667, 0.3486], ["H", 0.3333, 0.5, 0.3486], ["H", 0.5, 0.8333, 0.3486], ["H", 0.6667, 0.6667, 0.3486], ["H", 0.6667, 0.1667, 0.3486], ["H", 0.8333, 0.5, 0.3486], ["H", 0.0, 0.8333, 0.3486], ["H", 1.0, 0.3333, 0.3486], ["Ga", 0.0083, 0.5079, 0.9988], ["Ga", 0.1633, 0.8339, 0.9986], ["Ga", 0.9989, 0.0013, 0.9989], ["Ga", 0.165, 0.3336, 0.0004], ["Ga", 0.3335, 0.6718, 0.9995], ["Ga", 0.3307, 0.1704, 0.0023], ["Ga", 0.4994, 0.5069, 0.0002], ["Ga", 0.6713, 0.8444, 0.9979], ["Ga", 0.4986, 0.0093, 0.0007], ["Ga", 0.6664, 0.3398, 1.0], ["Ga", 0.8369, 0.6746, 0.0015], ["Ga", 0.8349, 0.1735, 0.0024], ["N", 0.1703, 0.6708, 0.0146], ["N", 0.3312, 0.0025, 0.0139], ["N", 0.1651, 0.1697, 0.0149], ["N", 0.3317, 0.5029, 0.0131], ["N", 0.5024, 0.8409, 0.0121], ["N", 0.5004, 0.3401, 0.0142], ["N", 0.6668, 0.6751, 0.0133], ["N", 0.8336, 0.0052, 0.014], ["N", 0.6667, 0.1742, 0.0145], ["N", 0.8367, 0.5038, 0.0124], ["N", 0.0001, 0.8372, 0.0153], ["N", 0.0019, 0.3388, 0.0143], ["Ga", 0.1671, 0.6673, 0.0564], ["Ga", 0.3323, 0.9992, 0.0566], ["Ga", 0.1656, 0.1664, 0.0569], ["Ga", 0.3329, 0.5003, 0.0563], ["Ga", 0.5007, 0.8342, 0.0558], ["Ga", 0.5003, 0.3343, 0.0568], ["Ga", 0.667, 0.6684, 0.0563], ["Ga", 0.8337, 0.9999, 0.0564], ["Ga", 0.6666, 0.1677, 0.057], ["Ga", 0.8345, 0.5005, 0.056], ["Ga", 0.0008, 0.8343, 0.0568], ["Ga", 0.0008, 0.3346, 0.0567], ["N", 0.0, 0.5, 0.0705], ["N", 0.1667, 0.8333, 0.0705], ["N", 0.0, 0.0, 0.0705], ["N", 0.1667, 0.3333, 0.0705], ["N", 0.3333, 0.6667, 0.0705], ["N", 0.3333, 0.1667, 0.0705], ["N", 0.5, 0.5, 0.0705], ["N", 0.6667, 0.8333, 0.0705], ["N", 0.5, 0.0, 0.0705], ["N", 0.6667, 0.3333, 0.0705], ["N", 0.8333, 0.6667, 0.0705], ["N", 0.8333, 0.1667, 0.0705], ["Ga", 0.0, 0.5, 0.1131], ["Ga", 0.1667, 0.8333, 0.1131], ["Ga", 0.0, 0.0, 0.1131], ["Ga", 0.1667, 0.3333, 0.1131], ["Ga", 0.3333, 0.6667, 0.1131], ["Ga", 0.3333, 0.1667, 0.1131], ["Ga", 0.5, 0.5, 0.1131], ["Ga", 0.6667, 0.8333, 0.1131], ["Ga", 0.5, 0.0, 0.1131], ["Ga", 0.6667, 0.3333, 0.1131], ["Ga", 0.8333, 0.6667, 0.1131], ["Ga", 0.8333, 0.1667, 0.1131], ["N", 0.1667, 0.6667, 0.127], ["N", 0.3333, 1.0, 0.127], ["N", 0.1667, 0.1667, 0.127], ["N", 0.3333, 0.5, 0.127], ["N", 0.5, 0.8333, 0.127], ["N", 0.5, 0.3333, 0.127], ["N", 0.6667, 0.6667, 0.127], ["N", 0.8333, 1.0, 0.127], ["N", 0.6667, 0.1667, 0.127], ["N", 0.8333, 0.5, 0.127], ["N", 0.0, 0.8333, 0.127], ["N", 1.0, 0.3333, 0.127], ["Ga", 0.1667, 0.6667, 0.1696], ["Ga", 0.3333, 1.0, 0.1696], ["Ga", 0.1667, 0.1667, 0.1696], ["Ga", 0.3333, 0.5, 0.1696], ["Ga", 0.5, 0.8333, 0.1696], ["Ga", 0.5, 0.3333, 0.1696], ["Ga", 0.6667, 0.6667, 0.1696], ["Ga", 0.8333, 1.0, 0.1696], ["Ga", 0.6667, 0.1667, 0.1696], ["Ga", 0.8333, 0.5, 0.1696], ["Ga", 0.0, 0.8333, 0.1696], ["Ga", 1.0, 0.3333, 0.1696], ["N", 0.0, 0.5, 0.1836], ["N", 0.1667, 0.8333, 0.1836], ["N", 0.0, 0.0, 0.1836], ["N", 0.1667, 0.3333, 0.1836], ["N", 0.3333, 0.6667, 0.1836], ["N", 0.3333, 0.1667, 0.1836], ["N", 0.5, 0.5, 0.1836], ["N", 0.6667, 0.8333, 0.1836], ["N", 0.5, 0.0, 0.1836], ["N", 0.6667, 0.3333, 0.1836], ["N", 0.8333, 0.6667, 0.1836], ["N", 0.8333, 0.1667, 0.1836], ["Ga", 0.0, 0.5, 0.2262], ["Ga", 0.1667, 0.8333, 0.2262], ["Ga", 0.0, 0.0, 0.2262], ["Ga", 0.1667, 0.3333, 0.2262], ["Ga", 0.3333, 0.6667, 0.2262], ["Ga", 0.3333, 0.1667, 0.2262], ["Ga", 0.5, 0.5, 0.2262], ["Ga", 0.6667, 0.8333, 0.2262], ["Ga", 0.5, 0.0, 0.2262], ["Ga", 0.6667, 0.3333, 0.2262], ["Ga", 0.8333, 0.6667, 0.2262], ["Ga", 0.8333, 0.1667, 0.2262], ["N", 0.1667, 0.6667, 0.2401], ["N", 0.3333, 1.0, 0.2401], ["N", 0.1667, 0.1667, 0.2401], ["N", 0.3333, 0.5, 0.2401], ["N", 0.5, 0.8333, 0.2401], ["N", 0.5, 0.3333, 0.2401], ["N", 0.6667, 0.6667, 0.2401], ["N", 0.8333, 1.0, 0.2401], ["N", 0.6667, 0.1667, 0.2401], ["N", 0.8333, 0.5, 0.2401], ["N", 0.0, 0.8333, 0.2401], ["N", 1.0, 0.3333, 0.2401], ["H", 0.3333, 1.0, 0.2623], ["H", 0.1667, 0.1667, 0.2623], ["H", 0.3333, 0.5, 0.2623], ["H", 0.5, 0.8333, 0.2623], ["H", 0.6667, 0.6667, 0.2623], ["H", 0.6667, 0.1667, 0.2623], ["H", 0.8333, 0.5, 0.2623], ["H", 0.0, 0.8333, 0.2623], ["H", 1.0, 0.3333, 0.2623], ["Ti", 0.7194, 0.0078, 0.8713], ["O", 0.1398, 0.2976, 0.9593], ["O", 0.4755, 0.0288, 0.7499], ["Al", 0.1626, 0.1517, 0.9468], ["O", 0.6325, 0.0478, 0.6933], ["N", 0.0684, 0.8998, 0.7022], ["O", 0.544, 0.5427, 0.8583], ["Al", 0.0086, 0.8449, 0.6652], ["O", 0.9789, 0.8294, 0.9074], ["Al", 0.8691, 0.5661, 0.7627], ["O", 0.4342, 0.1185, 0.9089], ["Al", 0.142, 0.7314, 0.7891], ["Al", 0.1753, 0.6812, 0.9411], ["O", 0.2018, 0.8976, 0.8049], ["O", 0.2101, 0.8203, 0.7551], ["N", 0.8193, 0.1575, 0.6534], ["Al", 0.2092, 0.2468, 0.8384], ["O", 0.4626, 0.3755, 0.9108], ["O", 0.9298, 0.4496, 0.7523], ["Al", 0.9227, 0.6564, 0.8934], ["N", 0.311, 0.5019, 0.7061], ["Al", 0.6069, 0.6857, 0.8329], ["Al", 0.1426, 0.7995, 0.7195], ["O", 0.6873, 0.4764, 0.7554], ["O", 0.6815, 0.8287, 0.6536], ["O", 0.4834, 0.5897, 0.7602], ["Al", 0.1191, 0.0464, 0.7274], ["N", 0.4981, 0.4938, 0.6531], ["Al", 0.6517, 0.1604, 0.6632], ["Al", 0.6241, 0.5762, 0.7758], ["O", 0.1997, 0.615, 0.7969], ["O", 0.2429, 0.3497, 0.7619], ["Ti", 0.4577, 0.1419, 0.8346], ["N", 0.6222, 0.985, 0.908], ["O", 0.7397, 0.1948, 0.789], ["O", 0.8314, 0.1946, 0.9615], ["Al", 0.3003, 0.2299, 0.7803], ["Al", 0.9885, 0.2849, 0.8741], ["Al", 0.9994, 0.3253, 0.9453], ["Al", 0.9103, 0.3067, 0.7737], ["Al", 0.6756, 0.0564, 0.9458], ["O", 0.8243, 0.6758, 0.9606], ["O", 0.7627, 0.7384, 0.761], ["N", 0.632, 0.3003, 0.8335], ["Ti", 0.4522, 0.8163, 0.8308], ["Al", 0.6638, 0.6608, 0.6669], ["O", 0.9561, 0.6383, 0.795], ["Al", 0.4418, 0.9625, 0.8972], ["Al", 0.159, 0.1623, 0.6672], ["O", 0.9459, 0.6889, 0.7345], ["Al", 0.325, 0.483, 0.6656], ["N", 0.6267, 0.853, 0.8479], ["N", 0.6837, 0.5934, 0.8133], ["O", 0.6847, 0.9826, 0.7512], ["N", 0.3195, 0.6412, 0.655], ["Ti", 0.2069, 0.6189, 0.8862], ["Al", 0.1005, 0.9648, 0.8225], ["Al", 0.975, 0.4847, 0.7149], ["Al", 0.1653, 0.3428, 0.7258], ["O", 0.3092, 0.7952, 0.909], ["O", 0.1389, 0.9925, 0.8595], ["O", 0.068, 0.1888, 0.8633], ["O", 0.5715, 0.6802, 0.9129], ["Al", 0.6732, 0.5266, 0.9458], ["N", 0.3244, 0.1606, 0.6556], ["Al", 0.3214, 0.9957, 0.7716], ["N", 0.84, 0.6702, 0.6537], ["Al", 0.8686, 0.6805, 0.824], ["O", 0.3332, 0.6686, 0.9586], ["O", 0.3298, 0.9114, 0.6992], ["O", 0.5321, 0.07, 0.9602], ["Al", 0.2958, 0.6642, 0.6933], ["O", 0.5195, 0.3326, 0.7034], ["Al", 0.4935, 0.3263, 0.6665], ["O", 0.8166, 0.1906, 0.8547], ["O", 0.3311, 0.1812, 0.9613], ["Al", 0.5766, 0.535, 0.8942], ["Al", 0.4825, 0.1935, 0.9446], ["Al", 0.5496, 0.4172, 0.8307], ["O", 0.5162, 0.5374, 0.9593], ["O", 0.0472, 0.4953, 0.9593], ["O", 0.8994, 0.6257, 0.857], ["O", 0.4727, 0.9956, 0.8587], ["O", 0.1656, 0.138, 0.8073], ["O", 0.4549, 0.7709, 0.7148], ["Al", 0.6026, 0.0386, 0.7747], ["Al", 0.3496, 0.4969, 0.7894], ["O", 0.28, 0.5365, 0.9088], ["Al", 0.3543, 0.2159, 0.892], ["O", 0.0184, 0.361, 0.7019], ["O", 0.9671, 0.2251, 0.7495], ["O", 0.7381, 0.5611, 0.9089], ["O", 0.679, 0.8975, 0.9569], ["Al", 0.035, 0.0021, 0.8868], ["O", 0.9656, 0.9786, 0.7485], ["N", 0.3775, 0.251, 0.8519], ["O", 0.1313, 0.6422, 0.7061], ["O", 0.256, 0.0971, 0.7523], ["O", 0.408, 0.146, 0.7956], ["O", 0.2295, 0.4051, 0.8208], ["O", 0.8175, 0.4696, 0.7004], ["O", 0.9577, 0.2794, 0.9102], ["O", 0.1476, 0.1914, 0.7058], ["O", 0.4822, 0.9414, 0.8022], ["Al", 0.1275, 0.4873, 0.8242], ["O", 0.4422, 0.3971, 0.7967], ["O", 0.0539, 0.6158, 0.9074], ["O", 0.4582, 0.6609, 0.8123], ["N", 0.1328, 0.7977, 0.9595], ["O", 0.4857, 0.0285, 0.6479], ["O", 0.183, 0.1356, 0.9091], ["O", 0.293, 0.704, 0.8524], ["O", 0.633, 0.3552, 0.9585], ["Al", 0.9969, 0.8312, 0.9464], ["Al", 0.4865, 0.6265, 0.723], ["Al", 0.8227, 0.4908, 0.6621], ["Al", 0.6924, 0.8597, 0.919], ["Al", 0.6638, 0.4752, 0.7168], ["Al", 0.7791, 0.2758, 0.8251], ["O", 0.8269, 0.9599, 0.7052], ["N", 0.6613, 0.6449, 0.7071], ["Al", 0.3227, 0.9891, 0.6657], ["Al", 0.7457, 0.987, 0.6759], ["O", 0.9625, 0.4617, 0.6503], ["N", 0.155, 0.3184, 0.6521], ["Ti", 0.8516, 0.7972, 0.7284], ["Al", 0.4934, 0.947, 0.7183], ["O", 0.017, 0.0024, 0.6505], ["O", 0.1639, 0.8551, 0.6489], ["O", 0.8373, 0.9551, 0.8928], ["O", 0.0777, 0.4589, 0.8614], ["N", 0.0109, 0.9939, 0.9589], ["Al", 0.8554, 0.0475, 0.7401], ["N", 0.6572, 0.327, 0.6517], ["Al", 0.4127, 0.594, 0.9361], ["O", 0.9553, 0.3741, 0.8099], ["O", 0.9244, 0.8551, 0.8207], ["Al", 0.9925, 0.3216, 0.6644]]}, "structure_after_r2scan": {"lattice_angstrom": [[9.567, 5.524, 0.0], [-9.567, 5.524, 0.0], [0.0, 0.0, 45.928]], "sites_fractional": [["Ga", 0.9996, 0.4962, 0.6097], ["Ga", 0.1658, 0.831, 0.6087], ["Ga", 0.0012, 0.0002, 0.6098], ["Ga", 0.1676, 0.3312, 0.611], ["Ga", 0.3311, 0.6633, 0.6161], ["Ga", 0.3312, 0.1637, 0.6125], ["Ga", 0.4986, 0.4973, 0.6118], ["Ga", 0.666, 0.8314, 0.6125], ["Ga", 0.4972, 0.9985, 0.6084], ["Ga", 0.6632, 0.3286, 0.6103], ["Ga", 0.834, 0.6666, 0.6114], ["Ga", 0.8332, 0.1626, 0.6117], ["N", 0.1665, 0.664, 0.5976], ["N", 0.3311, 0.9993, 0.596], ["N", 0.1675, 0.1648, 0.5966], ["N", 0.3333, 0.4995, 0.5974], ["N", 0.499, 0.8303, 0.5986], ["N", 0.4969, 0.3296, 0.597], ["N", 0.6665, 0.6661, 0.5978], ["N", 0.8323, 0.9963, 0.5975], ["N", 0.6679, 0.1641, 0.5964], ["N", 0.8322, 0.4987, 0.5971], ["N", 0.9985, 0.832, 0.5965], ["N", 0.9992, 0.3294, 0.5968], ["Ga", 0.1677, 0.666, 0.5548], ["Ga", 0.3331, 0.0009, 0.5539], ["Ga", 0.1676, 0.1671, 0.5544], ["Ga", 0.3335, 0.5004, 0.5552], ["Ga", 0.4994, 0.8316, 0.5553], ["Ga", 0.499, 0.3329, 0.5547], ["Ga", 0.6664, 0.6665, 0.5549], ["Ga", 0.8327, 0.9994, 0.5547], ["Ga", 0.6675, 0.1668, 0.5541], ["Ga", 0.8331, 0.5001, 0.5544], ["Ga", 0.9994, 0.833, 0.5541], ["Ga", 0.0001, 0.3325, 0.5544], ["N", 0.0, 0.5, 0.5404], ["N", 0.1667, 0.8333, 0.5404], ["N", 0.0, 0.0, 0.5404], ["N", 0.1667, 0.3333, 0.5404], ["N", 0.3333, 0.6667, 0.5404], ["N", 0.3333, 0.1667, 0.5404], ["N", 0.5, 0.5, 0.5404], ["N", 0.6667, 0.8333, 0.5404], ["N", 0.5, 0.0, 0.5404], ["N", 0.6667, 0.3333, 0.5404], ["N", 0.8333, 0.6667, 0.5404], ["N", 0.8333, 0.1667, 0.5404], ["Ga", 0.0, 0.5, 0.4978], ["Ga", 0.1667, 0.8333, 0.4978], ["Ga", 0.0, 0.0, 0.4978], ["Ga", 0.1667, 0.3333, 0.4978], ["Ga", 0.3333, 0.6667, 0.4978], ["Ga", 0.3333, 0.1667, 0.4978], ["Ga", 0.5, 0.5, 0.4978], ["Ga", 0.6667, 0.8333, 0.4978], ["Ga", 0.5, 0.0, 0.4978], ["Ga", 0.6667, 0.3333, 0.4978], ["Ga", 0.8333, 0.6667, 0.4978], ["Ga", 0.8333, 0.1667, 0.4978], ["N", 0.1667, 0.6667, 0.4839], ["N", 0.3333, 1.0, 0.4839], ["N", 0.1667, 0.1667, 0.4839], ["N", 0.3333, 0.5, 0.4839], ["N", 0.5, 0.8333, 0.4839], ["N", 0.5, 0.3333, 0.4839], ["N", 0.6667, 0.6667, 0.4839], ["N", 0.8333, 1.0, 0.4839], ["N", 0.6667, 0.1667, 0.4839], ["N", 0.8333, 0.5, 0.4839], ["N", 0.0, 0.8333, 0.4839], ["N", 1.0, 0.3333, 0.4839], ["Ga", 0.1667, 0.6667, 0.4413], ["Ga", 0.3333, 1.0, 0.4413], ["Ga", 0.1667, 0.1667, 0.4413], ["Ga", 0.3333, 0.5, 0.4413], ["Ga", 0.5, 0.8333, 0.4413], ["Ga", 0.5, 0.3333, 0.4413], ["Ga", 0.6667, 0.6667, 0.4413], ["Ga", 0.8333, 1.0, 0.4413], ["Ga", 0.6667, 0.1667, 0.4413], ["Ga", 0.8333, 0.5, 0.4413], ["Ga", 0.0, 0.8333, 0.4413], ["Ga", 1.0, 0.3333, 0.4413], ["N", 0.0, 0.5, 0.4273], ["N", 0.1667, 0.8333, 0.4273], ["N", 0.0, 0.0, 0.4273], ["N", 0.1667, 0.3333, 0.4273], ["N", 0.3333, 0.6667, 0.4273], ["N", 0.3333, 0.1667, 0.4273], ["N", 0.5, 0.5, 0.4273], ["N", 0.6667, 0.8333, 0.4273], ["N", 0.5, 0.0, 0.4273], ["N", 0.6667, 0.3333, 0.4273], ["N", 0.8333, 0.6667, 0.4273], ["N", 0.8333, 0.1667, 0.4273], ["Ga", 0.0, 0.5, 0.3847], ["Ga", 0.1667, 0.8333, 0.3847], ["Ga", 0.0, 0.0, 0.3847], ["Ga", 0.1667, 0.3333, 0.3847], ["Ga", 0.3333, 0.6667, 0.3847], ["Ga", 0.3333, 0.1667, 0.3847], ["Ga", 0.5, 0.5, 0.3847], ["Ga", 0.6667, 0.8333, 0.3847], ["Ga", 0.5, 0.0, 0.3847], ["Ga", 0.6667, 0.3333, 0.3847], ["Ga", 0.8333, 0.6667, 0.3847], ["Ga", 0.8333, 0.1667, 0.3847], ["N", 0.1667, 0.6667, 0.3708], ["N", 0.3333, 1.0, 0.3708], ["N", 0.1667, 0.1667, 0.3708], ["N", 0.3333, 0.5, 0.3708], ["N", 0.5, 0.8333, 0.3708], ["N", 0.5, 0.3333, 0.3708], ["N", 0.6667, 0.6667, 0.3708], ["N", 0.8333, 1.0, 0.3708], ["N", 0.6667, 0.1667, 0.3708], ["N", 0.8333, 0.5, 0.3708], ["N", 0.0, 0.8333, 0.3708], ["N", 1.0, 0.3333, 0.3708], ["H", 0.3333, 1.0, 0.3486], ["H", 0.1667, 0.1667, 0.3486], ["H", 0.3333, 0.5, 0.3486], ["H", 0.5, 0.8333, 0.3486], ["H", 0.6667, 0.6667, 0.3486], ["H", 0.6667, 0.1667, 0.3486], ["H", 0.8333, 0.5, 0.3486], ["H", 0.0, 0.8333, 0.3486], ["H", 1.0, 0.3333, 0.3486], ["Ga", 0.008, 0.5039, 0.9986], ["Ga", 0.1642, 0.8304, 0.9982], ["Ga", 0.9996, 0.9976, 0.9989], ["Ga", 0.1647, 0.3298, 0.0003], ["Ga", 0.3345, 0.6693, 0.9995], ["Ga", 0.3316, 0.1677, 0.0011], ["Ga", 0.4994, 0.5028, 0.0004], ["Ga", 0.6711, 0.8419, 0.9979], ["Ga", 0.499, 0.0091, 0.9988], ["Ga", 0.6653, 0.3353, 0.9993], ["Ga", 0.8382, 0.6728, 0.0018], ["Ga", 0.8343, 0.1706, 0.002], ["N", 0.1703, 0.667, 0.0145], ["N", 0.3319, 0.0005, 0.0134], ["N", 0.1663, 0.167, 0.0147], ["N", 0.332, 0.5, 0.0131], ["N", 0.5024, 0.84, 0.0119], ["N", 0.5005, 0.3368, 0.0141], ["N", 0.6669, 0.6726, 0.0133], ["N", 0.8341, 0.0029, 0.0139], ["N", 0.6669, 0.1718, 0.0143], ["N", 0.8362, 0.5006, 0.0123], ["N", 0.0016, 0.8344, 0.0155], ["N", 0.0019, 0.3354, 0.0143], ["Ga", 0.167, 0.6669, 0.0563], ["Ga", 0.3326, 0.9992, 0.056], ["Ga", 0.1661, 0.1662, 0.0566], ["Ga", 0.3327, 0.4998, 0.0562], ["Ga", 0.5006, 0.8346, 0.0555], ["Ga", 0.5, 0.3337, 0.0566], ["Ga", 0.6669, 0.6683, 0.0562], ["Ga", 0.8338, 0.9998, 0.0562], ["Ga", 0.6663, 0.1673, 0.0566], ["Ga", 0.8342, 0.4997, 0.0558], ["Ga", 0.0011, 0.8341, 0.0568], ["Ga", 0.0007, 0.3341, 0.0566], ["N", 0.0, 0.5, 0.0705], ["N", 0.1667, 0.8333, 0.0705], ["N", 0.0, 0.0, 0.0705], ["N", 0.1667, 0.3333, 0.0705], ["N", 0.3333, 0.6667, 0.0705], ["N", 0.3333, 0.1667, 0.0705], ["N", 0.5, 0.5, 0.0705], ["N", 0.6667, 0.8333, 0.0705], ["N", 0.5, 0.0, 0.0705], ["N", 0.6667, 0.3333, 0.0705], ["N", 0.8333, 0.6667, 0.0705], ["N", 0.8333, 0.1667, 0.0705], ["Ga", 0.0, 0.5, 0.1131], ["Ga", 0.1667, 0.8333, 0.1131], ["Ga", 0.0, 0.0, 0.1131], ["Ga", 0.1667, 0.3333, 0.1131], ["Ga", 0.3333, 0.6667, 0.1131], ["Ga", 0.3333, 0.1667, 0.1131], ["Ga", 0.5, 0.5, 0.1131], ["Ga", 0.6667, 0.8333, 0.1131], ["Ga", 0.5, 0.0, 0.1131], ["Ga", 0.6667, 0.3333, 0.1131], ["Ga", 0.8333, 0.6667, 0.1131], ["Ga", 0.8333, 0.1667, 0.1131], ["N", 0.1667, 0.6667, 0.127], ["N", 0.3333, 1.0, 0.127], ["N", 0.1667, 0.1667, 0.127], ["N", 0.3333, 0.5, 0.127], ["N", 0.5, 0.8333, 0.127], ["N", 0.5, 0.3333, 0.127], ["N", 0.6667, 0.6667, 0.127], ["N", 0.8333, 1.0, 0.127], ["N", 0.6667, 0.1667, 0.127], ["N", 0.8333, 0.5, 0.127], ["N", 0.0, 0.8333, 0.127], ["N", 1.0, 0.3333, 0.127], ["Ga", 0.1667, 0.6667, 0.1696], ["Ga", 0.3333, 1.0, 0.1696], ["Ga", 0.1667, 0.1667, 0.1696], ["Ga", 0.3333, 0.5, 0.1696], ["Ga", 0.5, 0.8333, 0.1696], ["Ga", 0.5, 0.3333, 0.1696], ["Ga", 0.6667, 0.6667, 0.1696], ["Ga", 0.8333, 1.0, 0.1696], ["Ga", 0.6667, 0.1667, 0.1696], ["Ga", 0.8333, 0.5, 0.1696], ["Ga", 0.0, 0.8333, 0.1696], ["Ga", 1.0, 0.3333, 0.1696], ["N", 0.0, 0.5, 0.1836], ["N", 0.1667, 0.8333, 0.1836], ["N", 0.0, 0.0, 0.1836], ["N", 0.1667, 0.3333, 0.1836], ["N", 0.3333, 0.6667, 0.1836], ["N", 0.3333, 0.1667, 0.1836], ["N", 0.5, 0.5, 0.1836], ["N", 0.6667, 0.8333, 0.1836], ["N", 0.5, 0.0, 0.1836], ["N", 0.6667, 0.3333, 0.1836], ["N", 0.8333, 0.6667, 0.1836], ["N", 0.8333, 0.1667, 0.1836], ["Ga", 0.0, 0.5, 0.2262], ["Ga", 0.1667, 0.8333, 0.2262], ["Ga", 0.0, 0.0, 0.2262], ["Ga", 0.1667, 0.3333, 0.2262], ["Ga", 0.3333, 0.6667, 0.2262], ["Ga", 0.3333, 0.1667, 0.2262], ["Ga", 0.5, 0.5, 0.2262], ["Ga", 0.6667, 0.8333, 0.2262], ["Ga", 0.5, 0.0, 0.2262], ["Ga", 0.6667, 0.3333, 0.2262], ["Ga", 0.8333, 0.6667, 0.2262], ["Ga", 0.8333, 0.1667, 0.2262], ["N", 0.1667, 0.6667, 0.2401], ["N", 0.3333, 1.0, 0.2401], ["N", 0.1667, 0.1667, 0.2401], ["N", 0.3333, 0.5, 0.2401], ["N", 0.5, 0.8333, 0.2401], ["N", 0.5, 0.3333, 0.2401], ["N", 0.6667, 0.6667, 0.2401], ["N", 0.8333, 1.0, 0.2401], ["N", 0.6667, 0.1667, 0.2401], ["N", 0.8333, 0.5, 0.2401], ["N", 0.0, 0.8333, 0.2401], ["N", 1.0, 0.3333, 0.2401], ["H", 0.3333, 1.0, 0.2623], ["H", 0.1667, 0.1667, 0.2623], ["H", 0.3333, 0.5, 0.2623], ["H", 0.5, 0.8333, 0.2623], ["H", 0.6667, 0.6667, 0.2623], ["H", 0.6667, 0.1667, 0.2623], ["H", 0.8333, 0.5, 0.2623], ["H", 0.0, 0.8333, 0.2623], ["H", 1.0, 0.3333, 0.2623], ["Ti", 0.7272, 0.9992, 0.8719], ["O", 0.1371, 0.2899, 0.9595], ["O", 0.4938, 0.0251, 0.7505], ["Al", 0.1598, 0.1454, 0.9461], ["O", 0.6375, 0.0455, 0.694], ["N", 0.0745, 0.8996, 0.7027], ["O", 0.5464, 0.53, 0.86], ["Al", 0.0133, 0.8438, 0.6656], ["O", 0.9815, 0.8142, 0.9064], ["Al", 0.8762, 0.5835, 0.764], ["O", 0.4237, 0.0938, 0.9078], ["Al", 0.1568, 0.7324, 0.7892], ["Al", 0.1737, 0.6692, 0.9413], ["O", 0.2252, 0.8985, 0.8066], ["O", 0.2217, 0.8245, 0.7555], ["N", 0.8245, 0.1571, 0.654], ["Al", 0.2253, 0.2526, 0.8374], ["O", 0.464, 0.3375, 0.9112], ["O", 0.9397, 0.46, 0.7541], ["Al", 0.9224, 0.6374, 0.8941], ["N", 0.3195, 0.5002, 0.7071], ["Al", 0.6081, 0.6757, 0.8354], ["Al", 0.1511, 0.7993, 0.7198], ["O", 0.6929, 0.4671, 0.7566], ["O", 0.6879, 0.8287, 0.6545], ["O", 0.5011, 0.5957, 0.7613], ["Al", 0.1325, 0.0477, 0.7282], ["N", 0.5047, 0.4939, 0.6539], ["Al", 0.6565, 0.1587, 0.6638], ["Al", 0.6312, 0.5666, 0.778], ["O", 0.2133, 0.6133, 0.7951], ["O", 0.2609, 0.349, 0.7624], ["Ti", 0.4755, 0.1406, 0.8342], ["N", 0.6248, 0.9748, 0.9078], ["O", 0.7574, 0.1977, 0.7894], ["O", 0.8309, 0.1876, 0.9611], ["Al", 0.3194, 0.2309, 0.7806], ["Al", 0.9985, 0.2693, 0.8738], ["Al", 0.998, 0.3156, 0.9447], ["Al", 0.927, 0.3182, 0.7746], ["Al", 0.6728, 0.0501, 0.9454], ["O", 0.8279, 0.6766, 0.9609], ["O", 0.7946, 0.7181, 0.7632], ["N", 0.6481, 0.2973, 0.8343], ["Ti", 0.4567, 0.8126, 0.8314], ["Al", 0.6708, 0.6612, 0.6682], ["O", 0.9733, 0.6549, 0.7961], ["Al", 0.4444, 0.9493, 0.8969], ["Al", 0.1615, 0.1607, 0.668], ["O", 0.9607, 0.687, 0.7331], ["Al", 0.3305, 0.4799, 0.6665], ["N", 0.626, 0.8414, 0.85], ["N", 0.6995, 0.5985, 0.8157], ["O", 0.7104, 0.9757, 0.7553], ["N", 0.3244, 0.6372, 0.6556], ["Ti", 0.2105, 0.6052, 0.8864], ["Al", 0.1365, 0.9695, 0.8268], ["Al", 0.9814, 0.4902, 0.7166], ["Al", 0.1727, 0.3419, 0.7275], ["O", 0.3128, 0.78, 0.9079], ["O", 0.1896, 0.0047, 0.8646], ["O", 0.0794, 0.1759, 0.8616], ["O", 0.5741, 0.6659, 0.9136], ["Al", 0.6802, 0.5278, 0.9469], ["N", 0.3277, 0.161, 0.656], ["Al", 0.3398, 0.9978, 0.7716], ["N", 0.845, 0.6689, 0.6543], ["Al", 0.8846, 0.6828, 0.8273], ["O", 0.3325, 0.6605, 0.9587], ["O", 0.3349, 0.9182, 0.6999], ["O", 0.5336, 0.0702, 0.9592], ["Al", 0.3014, 0.6572, 0.6942], ["O", 0.5239, 0.3327, 0.704], ["Al", 0.4983, 0.3258, 0.6672], ["O", 0.8274, 0.1802, 0.8544], ["O", 0.3298, 0.1803, 0.9605], ["Al", 0.5697, 0.5061, 0.8956], ["Al", 0.4795, 0.2134, 0.9388], ["Al", 0.5635, 0.4136, 0.832], ["O", 0.516, 0.5291, 0.9594], ["O", 0.046, 0.4857, 0.9593], ["O", 0.906, 0.6045, 0.8579], ["O", 0.4729, 0.9807, 0.8582], ["O", 0.1844, 0.1332, 0.8084], ["O", 0.4604, 0.77, 0.7152], ["Al", 0.6233, 0.0368, 0.7754], ["Al", 0.3618, 0.4984, 0.7895], ["O", 0.2856, 0.523, 0.909], ["Al", 0.3273, 0.1628, 0.8871], ["O", 0.0233, 0.3652, 0.7027], ["O", 0.9869, 0.2345, 0.7505], ["O", 0.7379, 0.5464, 0.9098], ["O", 0.677, 0.8897, 0.9569], ["Al", 0.0358, 0.9816, 0.8849], ["O", 0.9788, 0.9772, 0.7495], ["N", 0.3935, 0.25, 0.8502], ["O", 0.1417, 0.6433, 0.7066], ["O", 0.271, 0.0972, 0.7525], ["O", 0.4273, 0.149, 0.7949], ["O", 0.2428, 0.4072, 0.8208], ["O", 0.8215, 0.4662, 0.701], ["O", 0.9617, 0.2616, 0.9098], ["O", 0.1534, 0.1904, 0.7067], ["O", 0.5022, 0.9418, 0.803], ["Al", 0.1492, 0.4999, 0.826], ["O", 0.4616, 0.402, 0.797], ["O", 0.0568, 0.6007, 0.908], ["O", 0.467, 0.6577, 0.8136], ["N", 0.1321, 0.7874, 0.9593], ["O", 0.4894, 0.0282, 0.6484], ["O", 0.1726, 0.1191, 0.9091], ["O", 0.2823, 0.6803, 0.8499], ["O", 0.6347, 0.3553, 0.9586], ["Al", 0.0006, 0.8263, 0.9457], ["Al", 0.4956, 0.6273, 0.7242], ["Al", 0.827, 0.4889, 0.6629], ["Al", 0.6924, 0.8483, 0.9192], ["Al", 0.67, 0.4708, 0.7183], ["Al", 0.798, 0.2762, 0.8257], ["O", 0.8402, 0.9665, 0.7061], ["N", 0.6724, 0.6465, 0.7087], ["Al", 0.3267, 0.9906, 0.6659], ["Al", 0.754, 0.9879, 0.6771], ["O", 0.9659, 0.4608, 0.6503], ["N", 0.1585, 0.3172, 0.6529], ["Ti", 0.8662, 0.7975, 0.7291], ["Al", 0.4933, 0.944, 0.7176], ["O", 0.0208, 0.0009, 0.651], ["O", 0.1686, 0.8554, 0.6491], ["O", 0.8404, 0.943, 0.8932], ["O", 0.0868, 0.4437, 0.8626], ["N", 0.0123, 0.9862, 0.9591], ["Al", 0.8751, 0.0538, 0.7413], ["N", 0.6609, 0.3253, 0.6522], ["Al", 0.4158, 0.5896, 0.9365], ["O", 0.9727, 0.3828, 0.8111], ["O", 0.9612, 0.862, 0.8348], ["Al", 0.9971, 0.3231, 0.6655]]}, "definitions": "The barrier for holes is the channel's valence edge less the insulator's, and that for electrons is the insulator's conduction edge less the channel's. By our own rule, the glass's valence edge passes over one filled level for every 20 anions, which in oxides usually puts it 0.2 to 0.7 eV under the highest, and with nitrogen can put it further. Its conduction edge passes over up to as many empty levels that are spread over fewer than ten atoms.", "run_times": ["r²SCAN and HSE06 on the channel's crystal (4 atoms): 11 s on 16 vCPUs (Intel Xeon).", "melt, quench and vibrations of the glass with PET-MAD, 6 runs (123 atoms): 1,137 to 3,068 s each on 4 vCPUs (AMD EPYC, Intel Xeon).", "r²SCAN relaxation of the glass in the DFT code, 6 runs (123 atoms): 226 to 616 s each on 16 vCPUs (Intel Xeon).", "levels of the glass in the DFT code, once with HSE06 and twice with dielectric-dependent PBE0, 6 runs (123 atoms): 211 to 908 s each on 16 vCPUs (Intel Xeon).", "melt and quench of the insulator on the channel with PET-MAD, 10 runs (306 atoms): 1,052 to 1,676 s each on 16 vCPUs (AMD EPYC, Intel Xeon).", "r²SCAN relaxation of the stack in the DFT code, 10 runs (396 atoms): 310 to 916 s each on 16 vCPUs (AMD EPYC, Intel Xeon)."]}